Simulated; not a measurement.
{"formula": "La2Ni4BiSb3", "space_group": "P-4m2", "property": "electric field gradients and quadrupole couplings", "method": {"name": "r²SCAN", "program": "our DFT code", "known_error": "In our tests on 74 crystals, 83 quadrupole couplings of various elements lay typically 10% from the measured ones, and within 25% four times in five, though small ones can be far off."}, "notes": ["The gradients are for atoms at rest. Vzz is the tensor's principal value of largest size. A coupling is the size of eQVzz/h, for the isotope's tabulated quadrupole moment Q (Stone, IAEA, INDC(NDS)-0833, 2021, and for Bi arXiv:2503.19488). A site's number counts its element's sites in the structure's order. The gradients are calculated with harder PAW data than usual, which can change the gradients at elements other than Bi by about a tenth.", "Spin–orbit coupling is left out, which can move the gradients at and beside Bi and Sb. In our tests it moved some heavy elements' by next to nothing, and Bi's in Bi₂Se₃ by over half."], "caution": "Some of these results are doubtful; see the notes after them.", "structure": {"cell": {"a": 4.535, "c": 10.071}, "sites": [["La", "2g", 0, 0.5, 0.2325], ["Ni", "1a", 0, 0, 0], ["Ni", "1b", 0.5, 0.5, 0], ["Ni", "2g", 0, 0.5, 0.6269], ["Bi", "1c", 0.5, 0.5, 0.5], ["Sb", "1d", 0, 0, 0.5], ["Sb", "2g", 0, 0.5, 0.8764]], "relaxed_in": "r²SCAN", "starting_structure": "a calculated one from the Alexandria database"}, "values": {"sites": {"La": {"Vzz_1e21_V_per_m2": 2.43, "asymmetry": 0.31, "isotope": "139La", "quadrupole_coupling_size_MHz": 12.1, "highest_NQR_line_MHz": 2.57}, "Ni1": {"Vzz_1e21_V_per_m2": -0.53, "asymmetry": 0.0, "isotope": "61Ni", "quadrupole_coupling_size_MHz": 2.07, "highest_NQR_line_MHz": 1.03}, "Ni2": {"Vzz_1e21_V_per_m2": -0.41, "asymmetry": 0.0, "isotope": "61Ni", "quadrupole_coupling_size_MHz": 1.61, "highest_NQR_line_MHz": 0.805}, "Ni3": {"Vzz_1e21_V_per_m2": -1.07, "asymmetry": 0.05, "isotope": "61Ni", "quadrupole_coupling_size_MHz": 4.17, "highest_NQR_line_MHz": 2.09}, "Bi": {"Vzz_1e21_V_per_m2": -48.8, "asymmetry": 0.0, "Vzz_axis": "along c", "isotope": "209Bi", "quadrupole_coupling_size_MHz": 498, "highest_NQR_line_MHz": 83.0}, "Sb1": {"Vzz_1e21_V_per_m2": -17.2, "asymmetry": 0.0, "isotope": "121Sb", "quadrupole_coupling_size_MHz": 226, "highest_NQR_line_MHz": 67.8}, "Sb2": {"Vzz_1e21_V_per_m2": 0.27, "asymmetry": 0.23, "isotope": "121Sb", "quadrupole_coupling_size_MHz": 3.49, "highest_NQR_line_MHz": 1.03}}}, "ground_state": {"method": "r²SCAN", "program": "our DFT code", "energy_above_hull_meV_per_atom": 21, "magnetic_order": "none"}, "notes_on_the_results": {"notes": ["By Löwdin's projections, Bi's p orbital along the axis of Vzz holds 1.30 electrons, and the two across it 1.06 each on average. These counts move charge from anions to cations, so they compare only between sites with like neighbours, and to about 0.03 electron. In our tests such counts followed large changes of a gradient, but not always those of about 10%.", "The gradient at Ni1, Ni2 and Ni3 is less sure than the known error says. In our repeats of gradients over 0.3 × 10²¹ V/m² that passed our other checks, our DFT code's and VASP's sizes differed by over a quarter at 17 of 48 sites of Ni and 12 of 44 of Ir, against 4% of all others.", "At La, Ni1, Ni2, Ni3, Sb1 and Sb2, a coarser mesh of k-points may change the gradient by up to a quarter, or by 0.04 × 10²¹ V/m² where it is small."]}, "run_times": {"this_property": ["Our DFT code, r²SCAN single point with electric field gradients, 2 runs (10 atoms, 800 eV cutoff): 74 s (968 k-points) and 1.8 min (1,960 k-points) on 16 vCPUs (AMD EPYC).", "Our DFT code, r²SCAN single point (10 atoms, 432 k-points): 62 s on 4 vCPUs (AMD EPYC).", "Together these used 52 vCPU-minutes."]}}